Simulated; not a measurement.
{"material": "amorphous Ta₀.₇Hf₀.₃O₂.₃₅ on 4H-SiC", "family": "amorphous insulators on GaN and silicon carbide", "design": {"channel": "4H-SiC", "host": "Ta", "guest": "Hf", "share": 0.3, "nitrogen": 0}, "what": "one cell of amorphous Ta₀.₇Hf₀.₃O₂.₃₅", "formula": "Hf9Ta20O68", "method": "Quenched from the melt with the learned potential PET-MAD, which also gave the vibrations, and relaxed with its cell in r²SCAN (our DFT code). The gap with vibrations is from one snapshot, so its difference from the gap at rest is noisy. A gap is at Γ. It passes over one filled level for every 20 anions, and up to as many empty ones that are spread over fewer than ten atoms. The optical permittivity is from r²SCAN in VASP.", "check_against_measurements": {"summary": "Barriers for holes were compared with 18 photoemission values from three groups, mostly of simple oxides on GaN. A change of insulator within one group's values was 0.63 eV off, against 1.03 eV for predicting no change, but among the metal oxides alone it was hardly better than predicting no change. Barriers for electrons failed the same check (1.6 eV off, no better than no change), and oxynitrides, the interface's own dipole and the other properties are unchecked.", "properties": {"barrier for holes": {"bar": "missed, with an error in a change of 0.63 eV, where 0.5 was allowed and predicting no change gives 1.03", "least_change_taken_as_resolved": "0.65 eV"}}, "failed": {"barrier for electrons": "an error in a change of 1.63 eV, against a bar of 0.50 and 1.60 for predicting no change"}}, "known_limit": "Against 12 measured cases on GaN and SiC, ten of this method's conduction edges were within about 0.8 eV, as often high as low. MgO's was about 3 eV too low, and that of an oxide of Al and Ti 1.5 eV too high. So a change in the barrier for electrons between insulators was no better than predicting none.", "caveats": ["By our own rule, a cell is partly crystallised if its cations' strongest Bragg peak is over half a perfect crystal's. Glassy ones have 0.15 to 0.4 of it, and some lie between.", "The hybrid's gaps of these glasses can miss those of real films by about 2 eV either way. Silica's is 9.9 eV against a measured 8.9 (Afanas'ev and Stesmans, 2000), and MgO's barriers on GaN are 2.3 eV for holes and 0.1 for electrons, against a measured 1.2 and 2.8 (Supardan and colleagues, 2019)."], "quench_ps": 13.8, "partly_crystallised": false, "density_g_cm3": 7.451, "optical_permittivity_zz": 3.996, "gap_ev": {"r2scan": 4.079, "hse06": 5.163, "dielectric_dependent_pbe0": 5.933, "dielectric_dependent_pbe0_with_vibrations": 5.635}, "cations": {"Hf": {"anions_around": 6.222, "median_bond_angstrom": 2.084}, "Ta": {"anions_around": 5.6, "median_bond_angstrom": 1.954}}, "largest_force_left_ev_angstrom": 0.037, "structure_from_learned_potential": {"lattice_angstrom": [[11.222, 0.0, 0.0], [0.0, 11.222, 0.0], [0.0, 0.0, 11.222]], "sites_fractional": [["O", 0.3096, 0.9099, 0.9547], ["Ta", 0.8017, 0.299, 0.6727], ["O", 0.6045, 0.428, 0.8952], ["O", 0.6693, 0.1263, 0.1863], ["Ta", 0.4115, 0.5245, 0.5511], ["O", 0.6531, 0.0276, 0.5484], ["O", 0.9063, 0.3333, 0.5464], ["Ta", 0.1998, 0.531, 0.2754], ["O", 0.5777, 0.7019, 0.2504], ["O", 0.5537, 0.7972, 0.9049], ["Ta", 0.7657, 0.7851, 0.8579], ["O", 0.3503, 0.243, 0.2891], ["O", 0.3485, 0.4917, 0.8452], ["O", 0.3492, 0.7098, 0.8367], ["O", 0.7049, 0.6221, 0.8924], ["Hf", 0.6472, 0.0135, 0.7442], ["Ta", 0.4621, 0.9932, 0.5291], ["Ta", 0.7347, 0.0651, 0.0369], ["O", 0.1008, 0.8307, 0.1058], ["Ta", 0.3175, 0.2793, 0.4443], ["O", 0.2995, 0.4007, 0.6089], ["O", 0.503, 0.2849, 0.0865], ["O", 0.1542, 0.2332, 0.4476], ["Hf", 0.9891, 0.2685, 0.4033], ["O", 0.183, 0.1909, 0.7168], ["O", 0.5332, 0.569, 0.4359], ["O", 0.7093, 0.2286, 0.9906], ["O", 0.8337, 0.4061, 0.7931], ["O", 0.0611, 0.9376, 0.7209], ["O", 0.8871, 0.0605, 0.0877], ["O", 0.6849, 0.3854, 0.5807], ["O", 0.4351, 0.8525, 0.1402], ["Hf", 0.322, 0.2263, 0.1098], ["O", 0.4571, 0.2769, 0.7393], ["O", 0.4814, 0.9839, 0.6951], ["O", 0.9382, 0.6597, 0.5174], ["O", 0.0836, 0.5386, 0.1437], ["O", 0.5147, 0.948, 0.3668], ["O", 0.8889, 0.1128, 0.4261], ["O", 0.1154, 0.84, 0.5019], ["Ta", 0.6483, 0.2954, 0.169], ["Hf", 0.5347, 0.2555, 0.8912], ["Hf", 0.5009, 0.6084, 0.8617], ["O", 0.9161, 0.6861, 0.2311], ["O", 0.1327, 0.6676, 0.6976], ["O", 0.256, 0.8931, 0.2995], ["O", 0.7813, 0.5205, 0.3814], ["O", 0.3531, 0.874, 0.521], ["Ta", 0.7707, 0.4636, 0.943], ["Ta", 0.469, 0.9218, 0.9837], ["O", 0.7435, 0.4227, 0.1044], ["O", 0.3228, 0.4688, 0.1672], ["O", 0.1182, 0.6644, 0.3503], ["O", 0.7629, 0.9682, 0.8882], ["O", 0.4757, 0.3624, 0.475], ["O", 0.3795, 0.1329, 0.5145], ["O", 0.6395, 0.9243, 0.0888], ["Ta", 0.7898, 0.986, 0.4524], ["Hf", 0.2491, 0.9407, 0.1307], ["O", 0.3507, 0.2504, 0.9325], ["O", 0.554, 0.0631, 0.9103], ["O", 0.6934, 0.8419, 0.7181], ["Hf", 0.0196, 0.186, 0.0854], ["O", 0.3107, 0.6506, 0.5211], ["O", 0.2714, 0.4446, 0.3966], ["O", 0.5595, 0.4412, 0.2474], ["O", 0.1542, 0.3223, 0.0654], ["Hf", 0.007, 0.7853, 0.6352], ["O", 0.6819, 0.1935, 0.745], ["O", 0.7418, 0.8966, 0.3176], ["O", 0.3271, 0.6564, 0.2816], ["O", 0.0349, 0.4532, 0.3592], ["O", 0.4865, 0.5963, 0.0444], ["O", 0.9093, 0.1607, 0.7045], ["Ta", 0.9344, 0.5903, 0.3719], ["O", 0.1718, 0.1034, 0.1424], ["Ta", 0.4625, 0.5716, 0.2016], ["O", 0.9591, 0.254, 0.2335], ["Ta", 0.6379, 0.4294, 0.4253], ["O", 0.8658, 0.7917, 0.0091], ["O", 0.8983, 0.7414, 0.7767], ["O", 0.1172, 0.6403, 0.9571], ["O", 0.9124, 0.5585, 0.9888], ["Ta", 0.9905, 0.7109, 0.0795], ["Ta", 0.5857, 0.8645, 0.2422], ["Ta", 0.2415, 0.7804, 0.4214], ["Ta", 0.0538, 0.0969, 0.7598], ["O", 0.8735, 0.8915, 0.5494], ["Hf", 0.2924, 0.3238, 0.774], ["O", 0.689, 0.2928, 0.3378], ["O", 0.0539, 0.1082, 0.9203], ["O", 0.1351, 0.4387, 0.8412], ["O", 0.4988, 0.5713, 0.6824], ["Ta", 0.2179, 0.6132, 0.8263], ["O", 0.3922, 0.0644, 0.0982], ["Ta", 0.0608, 0.4472, 0.9929], ["O", 0.9382, 0.334, 0.9878]]}, "structure_after_r2scan": {"lattice_angstrom": [[11.019, 0.005, -0.177], [0.005, 11.133, -0.042], [-0.177, -0.042, 11.471]], "sites_fractional": [["O", 0.3052, 0.9077, 0.9571], ["Ta", 0.7999, 0.296, 0.6718], ["O", 0.6022, 0.4254, 0.8954], ["O", 0.6744, 0.1295, 0.1824], ["Ta", 0.4084, 0.5214, 0.5542], ["O", 0.6572, 0.0317, 0.5507], ["O", 0.9098, 0.3264, 0.5529], ["Ta", 0.2011, 0.5376, 0.275], ["O", 0.5785, 0.7089, 0.2625], ["O", 0.5599, 0.7968, 0.9045], ["Ta", 0.7663, 0.7824, 0.8532], ["O", 0.3464, 0.2438, 0.2822], ["O", 0.3502, 0.4862, 0.8421], ["O", 0.3503, 0.7064, 0.8509], ["O", 0.7077, 0.6167, 0.8848], ["Hf", 0.6484, 0.0166, 0.7455], ["Ta", 0.4707, 0.9969, 0.523], ["Ta", 0.7351, 0.0636, 0.0359], ["O", 0.1048, 0.8251, 0.1079], ["Ta", 0.3142, 0.2766, 0.4346], ["O", 0.2972, 0.3935, 0.6047], ["O", 0.5029, 0.2888, 0.0871], ["O", 0.1471, 0.2345, 0.4353], ["Hf", 0.9795, 0.2755, 0.3989], ["O", 0.1695, 0.1884, 0.7143], ["O", 0.5315, 0.5692, 0.4456], ["O", 0.7117, 0.2296, 0.991], ["O", 0.8354, 0.4015, 0.7925], ["O", 0.0657, 0.9318, 0.7355], ["O", 0.8905, 0.0539, 0.0887], ["O", 0.6834, 0.3825, 0.5788], ["O", 0.4343, 0.8471, 0.1391], ["Hf", 0.3241, 0.2225, 0.1047], ["O", 0.4513, 0.2675, 0.7406], ["O", 0.481, 0.9928, 0.6866], ["O", 0.9439, 0.6676, 0.5136], ["O", 0.0775, 0.541, 0.1475], ["O", 0.5244, 0.9698, 0.3577], ["O", 0.8885, 0.1142, 0.4213], ["O", 0.1316, 0.8437, 0.5177], ["Ta", 0.6523, 0.2996, 0.1701], ["Hf", 0.5311, 0.2524, 0.8919], ["Hf", 0.5062, 0.6034, 0.8638], ["O", 0.9092, 0.6899, 0.2275], ["O", 0.1353, 0.6606, 0.7024], ["O", 0.2526, 0.8986, 0.3033], ["O", 0.7779, 0.5266, 0.3869], ["O", 0.3867, 0.8569, 0.5052], ["Ta", 0.7743, 0.4544, 0.9433], ["Ta", 0.4678, 0.9174, 0.9846], ["O", 0.7424, 0.4277, 0.1036], ["O", 0.3206, 0.4813, 0.1653], ["O", 0.117, 0.672, 0.3486], ["O", 0.764, 0.9675, 0.8892], ["O", 0.474, 0.3582, 0.4713], ["O", 0.3694, 0.1262, 0.5035], ["O", 0.6406, 0.9241, 0.0915], ["Ta", 0.7937, 0.9872, 0.4559], ["Hf", 0.2526, 0.9357, 0.1349], ["O", 0.3447, 0.2502, 0.93], ["O", 0.5524, 0.0598, 0.9104], ["O", 0.6925, 0.8438, 0.716], ["Hf", 0.0175, 0.1862, 0.0871], ["O", 0.3022, 0.6446, 0.5213], ["O", 0.2689, 0.4444, 0.392], ["O", 0.5598, 0.4479, 0.25], ["O", 0.1547, 0.3231, 0.0718], ["Hf", 0.0131, 0.7839, 0.6398], ["O", 0.6776, 0.1982, 0.7523], ["O", 0.7501, 0.8941, 0.3219], ["O", 0.3293, 0.6629, 0.2849], ["O", 0.0272, 0.4584, 0.3592], ["O", 0.4941, 0.598, 0.0455], ["O", 0.893, 0.1409, 0.694], ["Ta", 0.9315, 0.599, 0.37], ["O", 0.1729, 0.0996, 0.1353], ["Ta", 0.4656, 0.5811, 0.1989], ["O", 0.9519, 0.2551, 0.2292], ["Ta", 0.6359, 0.4314, 0.426], ["O", 0.8649, 0.7914, 0.0053], ["O", 0.9007, 0.7403, 0.774], ["O", 0.1196, 0.6331, 0.9631], ["O", 0.9114, 0.5594, 0.9877], ["Ta", 0.9871, 0.7085, 0.0824], ["Ta", 0.5906, 0.8724, 0.2443], ["Ta", 0.2454, 0.7837, 0.4235], ["Ta", 0.0432, 0.0928, 0.762], ["O", 0.8837, 0.8971, 0.5532], ["Hf", 0.2863, 0.3194, 0.7681], ["O", 0.6943, 0.2974, 0.3364], ["O", 0.0381, 0.1229, 0.9171], ["O", 0.1332, 0.4334, 0.8474], ["O", 0.4943, 0.5713, 0.6865], ["Ta", 0.2187, 0.608, 0.8329], ["O", 0.3989, 0.0617, 0.0969], ["Ta", 0.0637, 0.4486, 0.9961], ["O", 0.9327, 0.3387, 0.9903]]}, "run_times": ["r²SCAN and HSE06 on the channel's crystal in our DFT code (8 atoms): 8 s on 16 vCPUs (Intel Xeon).", "melt, quench and vibrations of the glass with PET-MAD, 6 runs (97 atoms): 1,628 to 2,008 s each on 4 vCPUs (AMD EPYC).", "r²SCAN relaxation of the glass in our DFT code, 6 runs (97 atoms): 129 to 604 s each on 16 vCPUs (AMD EPYC, Intel Xeon).", "levels of the glass in our DFT code, once with HSE06 and twice with dielectric-dependent PBE0, 6 runs (97 atoms): 219 to 440 s each on 16 vCPUs (AMD EPYC, Intel Xeon).", "melt and quench of the insulator on the channel with PET-MAD, 10 runs (267 atoms): 796 to 1,703 s each on 16 vCPUs (AMD EPYC, Intel Xeon).", "r²SCAN relaxation of the stack in our DFT code, 10 runs (363 atoms): 276 to 622 s each on 16 vCPUs (AMD EPYC, Intel Xeon)."]}